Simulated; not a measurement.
{"formula": "CrGe", "space_group": "P2_13", "property": "surface energy and work function", "of": {"face": "(1 0 0)", "termination": "Cr, with Ge at 0.13 Å beneath it as cut"}, "method": {"name": "r²SCAN on a slab", "program": "dft", "known_error": "In our r²SCAN tests on four faces of Fe and Ni, work functions were 0.25 to 1.0 eV too low, and Fe's mean surface energy matched measurement; other magnets' are untested."}, "notes": ["The slab was started in the crystal's magnetic order, and no other was tried at the face.", "The surface stress is rough: in our test on one face of a metal, it went from 0.8 to 1.9 N/m with the mesh and the thickness.", "The moments are sizes, for each element's outermost atoms, however deep those lie. Each is within a sphere whose radius is about 0.4 of its atom's shortest bond, so a change in that bond at the face changes the value by that alone.", "The cut breaks 25.0 Cr–Ge (2.47 to 2.77 Å) and 16.6 Cr–Cr (3.00 to 3.04 Å) bonds per nm², for the two new faces together.", "The slab is bare and stoichiometric. A learned potential (PET-OMat) chose its cut and starting positions, from which r²SCAN relaxed it. A reconstruction may have been missed, and no other thickness was tried.", "The remaining notes are on the crystal's structure and ground state.", "r²SCAN puts the magnetic metals Cr, Fe and Co too low in energy beside many of their compounds, so one that has been made can seem unstable, most of all where that element is among its competing phases.", "A non-collinear magnetic order, of which none was calculated, may be lower.", "r²SCAN can give a metal moments that are too large, or that the real one lacks, and can choose the wrong order.", "r²SCAN's large moments on Cr made several metals' volumes over 5% too large in our tests."], "caution": "The crystal's structure or ground state is in some doubt; see the notes after the results.", "values": {"surface_energy_J_per_m2": 1.15, "work_function_eV": 4.32, "tensile_surface_stress_averaged_over_directions_N_per_m": 0.3, "outer_atoms_move_out_from_slab_middle_A": {"Cr": -0.23}, "moment_within_spheres_of_topmost_atoms_μB": {"Cr": 3.31}, "their_moment_within_spheres_in_the_crystal_μB": {"Cr": 2.66}}, "structure": {"cell": {"a": 4.895}, "sites": [["Cr", "4a", 0.1128, 0.1128, 0.1128], ["Ge", "4a", 0.404, 0.404, 0.404]], "relaxed_in": "r²SCAN", "starting_structure": "a calculated one from the Materials Project", "slab": {"atoms": 24, "thickness_A": 14.6, "surface_cell": {"a": 4.89, "b": 4.91, "gamma": 90.0}}}, "ground_state": {"method": "r²SCAN", "program": "dft", "energy_above_hull_meV_per_atom": 69, "magnetic_order": "antiferromagnetic"}, "notes_on_the_results": {"notes": ["The remaining notes are on the crystal's structure and ground state.", "In its magnetic order, a distortion strains the crystal by up to 0.4% and shifts atoms by up to 0.07 Å, which is averaged out in the structure that is given."]}, "run_times": {"this_property": ["The learned potential PET-OMat, first guess at the structure, which DFT may not use (8 atoms): 10 s on 4 vCPUs (AMD EPYC).", "The learned potential PET-OMat, screening and relaxations of candidate slabs, 3 runs (at most 96 atoms): from 37 s (1 face) to 3.1 min (8 faces) on 16 vCPUs (AMD EPYC), summing to 5.1 min.", "r²SCAN relaxation in a fixed cell, 4 runs (spin-polarised, cell with vacuum): from 9.0 min (24 atoms, 64 k-points, 5 steps) to 4.4 h (64 atoms, 24 k-points, 9 steps) on 16 vCPUs, summing to 5.2 h.", "r²SCAN single point, 7 runs (spin-polarised): from 2.5 min (8 atoms, 1,672 k-points) to 12 min (32 atoms, 64 k-points, cell with vacuum) on 16 vCPUs, summing to 42 min.", "r²SCAN single point (64 atoms, 40 k-points, spin-polarised, cell with vacuum): 23 min on 32 vCPUs (AMD EPYC).", "Together these used 108 vCPU-hours.", "These runs were for 4 cuts of its faces together."]}}